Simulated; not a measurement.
{"formula": "Cs2Pd2NpTe4", "space_group": "C2/m", "property": "band gap", "method": {"name": "HSE06, without phonons or spin–orbit coupling", "program": "dft", "known_error": "In our tests HSE06 left no gap in two magnets that are measured to have one of about 1 eV or more."}, "notes": ["The calculation keeps the crystal's symmetry, so it could miss a gap that needs orbitals or charges to order, or atoms to pair.", "Spin–orbit coupling, which is left out, can open a gap in a partly filled 4d or 5d shell.", "The remaining notes are on the crystal's structure and ground state.", "A partly filled 5f shell has several states in r²SCAN, and a calculation can end in one that is up to 0.1 eV per atom above the lowest, with another gap and another ranking of the magnetic orders. In our tests, r²SCAN's volumes for metals with moments on uranium, plutonium or americium ran from 6% too small to 15% too large.", "The ground state's moments on neptunium are the spins alone, without the orbital moments that spin–orbit coupling brings. The real moments on neptunium, and their order, may be quite different, and in many such metals they vanish.", "Spin–orbit coupling, which is left out, splits the 5f bands of neptunium, and DFT can miss strong correlation in them, so the real states at the Fermi level may be quite different.", "r²SCAN+rVV10 can give a metal moments that are too large, or that the real one lacks, and can choose the wrong order."], "caution": "The crystal's structure or ground state is in some doubt; see the notes after the results.", "structure": {"cell": {"a": 16.031, "b": 4.395, "c": 8.959, "beta": 107.52}, "sites": [["Cs", "4i", 0.1348, 0, 0.5602], ["Pd", "4i", 0.3157, 0, 0.0071], ["Np", "2a", 0, 0, 0], ["Te", "4i", 0.1981, 0, 0.1639], ["Te", "4i", 0.482, 0, 0.2303]], "relaxed_in": "r²SCAN+rVV10", "starting_structure": "a calculated one from the Alexandria database"}, "values": {"band_gap_eV": 0.0}, "ground_state": {"method": "r²SCAN+rVV10", "program": "dft", "energy_above_hull_meV_per_atom": 76, "band_gap_eV": 0.0, "magnetic_order": "ferromagnetic", "kind_of_order_is_decided_in_this_method": false}, "notes_on_the_results": {"notes": ["Neither spin has a gap at the Fermi level in HSE06.", "The remaining notes are on the crystal's structure and ground state.", "The magnetic order is undecided, since an order that lay near or below parallel spins in rougher runs has no final run on this structure."]}, "run_times": {"this_property": ["HSE06 single point with band energies (9 atoms, 72 k-points, bands at 13 k-points, spin-polarised): 13 min on 32 vCPUs (Intel Xeon).", "PBEsol+U single point, 3 runs (9 atoms, 12 k-points, spin-polarised): 16 s to 2.6 min each on 4 vCPUs (AMD EPYC), summing to 3.2 min.", "PBEsol+U search for the lowest filling of the orbitals (9 atoms, 12 k-points, spin-polarised, light settings): 87 s on 4 vCPUs (Intel Xeon).", "HSE06 single point with band energies, with its SCF unconverged, 2 runs (9 atoms, 72 k-points, bands at 13 k-points, spin-polarised): 2.1 to 3.1 min each on 32 vCPUs (AMD EPYC).", "Together these used 10 vCPU-hours."]}}